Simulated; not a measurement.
{"formula": "MgAg6Sb", "space_group": "P4/mmm", "property": "relaxed structure and formation energy", "method": {"name": "r²SCAN", "program": "dft", "known_error": "On alloys and other crystals with few anions or none in our tests, it missed measured formation enthalpies by 0.05 eV per atom and volumes by 1.5% on average. Its competing phases and elements may have used any of our builds. Put on one zero, their energies agreed within 0.13 meV per atom in nine of ten, but about one magnetic run in fifty ended in another state."}, "notes": ["A learned potential took the relaxation's first steps, and DFT finished it. No distortion of lower symmetry was looked for, except any that an order of spins or orbitals brings, so the crystal may be unstable against one.", "The values with spin–orbit coupling rest on a further run, with no atom moved. All the others leave it out.", "The hull is built from a list of measured and predicted phases of these elements, in the same method. Most of those were relaxed by a learned potential and then loosely by DFT, which in a few left the potential's cell as it was.", "In our tests the cohesive energies of 22 transition metals missed by 0.4 eV per atom on average, and a compound carries its elements' errors in proportion.", "The states at the Fermi level are averaged over about 0.1 eV.", "A label such as Ag1 counts that element's sites, in the structure's order.", "The formation energy is relative to hcp Mg, fcc Ag and rhombohedral Sb.", "Our list of phases has no other structure of this formula, so none was compared."], "values": {"formation_energy_eV_per_atom": -0.023, "energy_above_hull_meV_per_atom": 85, "cohesive_energy_eV_per_atom": 2.71, "band_gap_eV": 0.0, "states_at_fermi_level_per_eV_per_atom": 0.32, "unenhanced_sommerfeld_coefficient_mJ_per_K2_per_mol_of_atoms": 0.75, "density_g_per_cm3": 8.93, "volume_Å3_per_atom": 18.43, "magnetic_order": "none", "formation_energy_with_spin_orbit_eV_per_atom": -0.022, "band_gap_with_spin_orbit_eV": 0.0, "states_at_fermi_level_with_spin_orbit_per_eV_per_atom": 0.32, "dimensions_of_bonding": 3, "is_polar": false, "nearest_neighbours_Å": {"Ag–Ag": 2.86, "Mg–Ag": 2.93, "Ag–Sb": 2.95}, "neighbours": {"Mg": "12 Ag (8 at 2.93 and 4 at 2.95 Å) [cuboctahedron]", "Ag1": "2 Mg at 2.95 Å, 2 Sb at 2.95 Å and 8 Ag at 2.97 Å [cuboctahedron]", "Ag2": "8 Ag (2 at 2.86, 4 at 2.97 and 2 at 3.04 Å), 2 Mg at 2.93 Å and 2 Sb at 3.02 Å [cuboctahedron]", "Sb": "12 Ag (4 at 2.95 and 8 at 3.02 Å) [cuboctahedron]"}, "lowest_mixture_of_other_formulas": [{"formula": "Ag", "share_of_atoms": 0.75}, {"formula": "Mg3Sb2", "space_group": "Ia-3", "share_of_atoms": 0.208, "formation_energy_eV_per_atom": -0.517, "structure_is_from": "the Materials Project"}, {"formula": "Sb", "share_of_atoms": 0.042}], "energy_above_that_mixture_meV_per_atom": 85}, "structure": {"cell": {"a": 5.898, "c": 4.239}, "sites": [["Mg", "1a", 0, 0, 0], ["Ag", "2f", 0, 0.5, 0], ["Ag", "4k", 0.2426, 0.2426, 0.5], ["Sb", "1c", 0.5, 0.5, 0]], "relaxed_in": "r²SCAN", "before_relaxation": {"source": "a calculated one from the Alexandria database", "space_group": "P4/mmm", "cell": {"a": 6.056, "c": 4.129}, "sites": [["Mg", "1a", 0, 0, 0], ["Ag", "2f", 0, 0.5, 0], ["Ag", "4k", 0.2419, 0.2419, 0.5], ["Sb", "1c", 0.5, 0.5, 0]]}}, "notes_on_the_results": {"notes": ["The Mg₃Sb₂ in the mixture lies 21 meV per atom below its usual form, which is in space group P-3m1 (COD 1539534).", "The relaxed crystal is itself among the listed phases, one from Alexandria.", "No lower state came from starting with parallel spins."]}, "run_times": {"relaxation_and_ground_state": ["The learned potential PET-MAD, first guess at the structure, which DFT may not use (8 atoms): 13 s on 4 vCPUs (AMD EPYC).", "r²SCAN single point, 5 runs (8 atoms): from 8 s (216 k-points, light settings) to 15 s (588 k-points) on 4 vCPUs (AMD EPYC), summing to 57 s.", "r²SCAN relaxation (8 atoms, 250 k-points, 4 steps): 12 s on 4 vCPUs (AMD EPYC).", "r²SCAN relaxation (8 atoms, 588 k-points, 5 steps): 14 s on 16 vCPUs (AMD EPYC).", "r²SCAN single point with band energies (8 atoms, 300 k-points, bands at 163 k-points): 19 s on 4 vCPUs (AMD EPYC).", "r²SCAN single point with density of states (8 atoms, 175 k-points, 1,400-point k-mesh for the density of states): 10 s on 4 vCPUs (AMD EPYC).", "r²SCAN+SOC single point with density of states (8 atoms, 175 k-points, 1,400-point k-mesh for the density of states): 18 s on 16 vCPUs (AMD EPYC).", "Together these used 16 vCPU-minutes."]}}